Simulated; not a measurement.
{"formula": "CsBiSnTe3", "space_group": "P2_1/m", "property": "electric field gradients and quadrupole couplings", "method": {"name": "r²SCAN+rVV10", "program": "dft", "known_error": "In our tests on 74 crystals, 83 quadrupole couplings of various elements lay typically 10% from the measured ones, and within 25% four times in five, though small ones can be far off."}, "notes": ["The gradients are for atoms at rest. Vzz is the tensor's principal value of largest size. A coupling is the size of eQVzz/h, for the isotope's tabulated quadrupole moment Q (Stone, IAEA, INDC(NDS)-0833, 2021, and for Bi arXiv:2503.19488). A site's number counts its element's sites in the structure's order. The gradients are calculated with harder PAW data than usual, which can change the gradients at elements other than Bi by about a tenth.", "Spin–orbit coupling is left out, which can move the gradients at and beside Bi, Sn and Te. In our tests it moved some heavy elements' by next to nothing, and Bi's in Bi₂Se₃ by over half.", "The remaining notes are on the crystal's structure and ground state.", "The ground state's two gaps alone don't show whether spin–orbit coupling has inverted the bands.", "Without spin–orbit coupling, the gap in r²SCAN+rVV10 of a compound of Pb, Bi or Po can be far wider than the real one, as it is in PbTe and Bi₂Te₃.", "With spin–orbit coupling a gap in r²SCAN+rVV10 is usually too narrow, unless the bands are inverted, so it needn't be nearer the real one than the gap without."], "caution": "Some of these results are doubtful; see the notes after them.", "structure": {"cell": {"a": 9.727, "b": 4.436, "c": 12.238, "beta": 111.62}, "sites": [["Cs", "2e", 0.2281, 0.25, 0.2774], ["Bi", "2e", 0.6298, 0.25, 0.1548], ["Sn", "2e", 0.1256, 0.25, 0.5516], ["Te", "2e", 0.1218, 0.25, 0.7835], ["Te", "2e", 0.6116, 0.25, 0.9011], ["Te", "2e", 0.6588, 0.25, 0.4256]], "relaxed_in": "r²SCAN+rVV10", "starting_structure": "a calculated one from the Alexandria database"}, "values": {"sites": {"Cs": {"Vzz_1e21_V_per_m2": -5.09, "asymmetry": 0.72, "isotope": "133Cs", "quadrupole_coupling_size_MHz": 0.422, "highest_NQR_line_MHz": 0.085}, "Bi": {"Vzz_1e21_V_per_m2": 2.71, "asymmetry": 0.25, "Vzz_axis": "at 47° to its shortest bond (to Te)", "isotope": "209Bi", "quadrupole_coupling_size_MHz": 27.6, "highest_NQR_line_MHz": 4.58}, "Sn": {"Vzz_1e21_V_per_m2": -11.1, "asymmetry": 0.16}, "Te1": {"Vzz_1e21_V_per_m2": 18.4, "asymmetry": 0.03}, "Te2": {"Vzz_1e21_V_per_m2": 4.26, "asymmetry": 0.6}, "Te3": {"Vzz_1e21_V_per_m2": 14.3, "asymmetry": 0.99}}}, "ground_state": {"method": "r²SCAN+rVV10", "program": "dft", "energy_above_hull_meV_per_atom": 0, "magnetic_order": "none"}, "notes_on_the_results": {"notes": ["By Löwdin's projections, Bi's p orbital along the axis of Vzz holds 0.83 electrons, and the two across it 0.84 each on average. These counts move charge from anions to cations, so they compare only between sites with like neighbours, and to about 0.03 electron. In our tests an imbalance of under 0.2 electron followed the gradient poorly.", "Where the asymmetry is near 1, Vzz's sign and axis say little."]}, "run_times": {"this_property": ["r²SCAN+rVV10 single point with electric field gradients (12 atoms, 72 k-points, 800 eV cutoff): 57 s on 16 vCPUs (Intel Xeon).", "r²SCAN+rVV10 single point (12 atoms, 72 k-points): 26 s on 16 vCPUs (Intel Xeon).", "Together these used 22 vCPU-minutes."]}}